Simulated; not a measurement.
{"formula": "RbBa2P5O15", "space_group": "Pc", "property": "the gap in a hybrid that is tuned to an exact condition in this crystal", "method": {"name": "an optimally tuned hybrid, starting from the crystal as relaxed in r²SCAN", "program": "Our DFT code; Quantum ESPRESSO 7.5 and the patched development version 8.0dev_s227 for the tuning; Wannier90 4.0.3", "run_in": "an optimally tuned hybrid with spin–orbit coupling", "in_general": "It is a PBE-based variant of Wing et al.'s hybrid (arXiv:2012.03278). Exact exchange has a share 1/ε∞ at long range. At short range it is tuned until removing an electron from a valence Wannier function costs its level's depth. Elements beyond Ni bring spin–orbit coupling. On 16 simple solids' measured cells, ours missed measured gaps by 0.13 eV on average, 0.4 at worst, allowing for omitted zero-point motion. Quantum ESPRESSO gives the energies, Wannier90 the function, pydefect the images' term and our DFT code the bands. Our own scripts find the share and the function's level and spread, and take spin–orbit coupling and off-mesh edges from a simpler hybrid.", "caveats": ["With r²SCAN's permittivity in place of a hybrid's, this version's gaps lay 0.1 eV under the published method's on average in 16 solids, and 0.3 eV under at most."]}, "notes": ["The crystal as relaxed in r²SCAN was calculated, with no atom moved, in a hybrid based on PBE whose share of exact exchange changes smoothly with the distance between electrons, from one value to another, and is half-way at 1.3 Å. That distance, set by a range parameter of 0.2 per bohr, is held fixed. Quantum ESPRESSO and Wannier90 tuned the share, and our DFT code gave the bands.", "The share at short range was tuned on a Wannier function of the topmost isolated valence bands (40 per formula unit), the one whose mean level was highest in a first trial. Its centre is at O, and its spread is 1.00 Å².", "This is the gap of a rigid lattice. Zero-point motion narrows MgO's by 0.5 eV and LiF's by 1.2 (Miglio et al., arXiv:2011.12765; Engel et al., arXiv:2205.04265)."], "values": {"band_gap_by_the_optimally_tuned_hybrid_in_eV": 9.31, "excess_of_the_least_direct_gap_over_the_band_gap_by_the_optimally_tuned_hybrid_in_eV": 0.04, "tuned_share_of_exact_exchange_at_short_range_in_%": 37.9, "spread_of_the_Wannier_function_that_it's_tuned_on_in_Å²": 1.0}, "structure": {"cell": {"a": 8.716, "b": 7.334, "c": 13.935, "beta": 128.48}, "sites": [["Rb", "2a", 0, 0.1412, 0.0004], ["Ba", "2a", 0.1829, 0.3402, 0.3788], ["Ba", "2a", 0.5922, 0.3707, 0.2904], ["P", "2a", 0.0921, 0.3933, 0.6082], ["P", "2a", 0.3924, 0.158, 0.985], ["P", "2a", 0.4161, 0.152, 0.7836], ["P", "2a", 0.7601, 0.3456, 0.6195], ["P", "2a", 0.8058, 0.0494, 0.1866], ["O", "2a", 0.1987, 0.455, 0.1986], ["O", "2a", 0.2353, 0.2242, 0.646], ["O", "2a", 0.2953, 0.013, 0.4789], ["O", "2a", 0.3289, 0.2117, 0.8533], ["O", "2a", 0.361, 0.3239, 0.0338], ["O", "2a", 0.4242, 0.049, 0.2773], ["O", "2a", 0.5777, 0.3591, 0.4899], ["O", "2a", 0.5896, 0.2674, 0.8291], ["O", "2a", 0.621, 0.1231, 0.0555], ["O", "2a", 0.7587, 0.1634, 0.6816], ["O", "2a", 0.8112, 0.1244, 0.2882], ["O", "2a", 0.8167, 0.4961, 0.7075], ["O", "2a", 0.9364, 0.2987, 0.616], ["O", "2a", 0.979, 0.0825, 0.1922], ["O", "2a", 0.9947, 0.435, 0.4769]], "relaxed_in": "r²SCAN", "starting_structure": "a measured one from the Crystallography Open Database"}, "notes_on_the_results": {"notes": ["At long range the share is 39.8%, the inverse of the electronic permittivity, which by perturbation theory in r²SCAN is 2.51, the mean of the principal values 2.48, 2.52 and 2.53.", "In exact theory, taking an electron out of the highest filled level costs just that level's depth. A solid's bands are too spread out to show whether a hybrid obeys this, so it is asked of the function. In a cell of 92 atoms, with 0.74 eV added for the hole's periodic images, taking the electron out cost 0.08 eV more than the depth at a share of 36%, and 0.09 eV less than the depth at a share of 40%. A straight line through those gives the tuned share, 37.9%. An error of a tenth in the images' term would move that by 1.7 points.", "Band gap in the tuned hybrid, with spin–orbit coupling: 9.31 eV, indirect, from the zone-boundary point k = (0.5, 0.5, 0) to Γ. The least direct gap is 9.35 eV, at Γ. Without the coupling the band gap is the same. Here k is in the reciprocal axes of the conventional cell."]}, "run_times": {"this_calculation": ["Our DFT code, r²SCAN DFPT permittivity and Born charges with their ground state (46 atoms, 18 k-points, further k-points of its own for the field's response): 33 s on 16 vCPUs (AMD EPYC).", "pydefect, image-charge correction: 2 s on 4 vCPUs (AMD EPYC).", "Our DFT code, PBE-based global hybrid single point with band energies (46 atoms, 8 k-points, bands at 5 k-points): 9.9 min on 16 vCPUs (Intel Xeon).", "Our DFT code, range-separated hybrid single point (46 atoms, 8 k-points): 5.4 min on 16 vCPUs (Intel Xeon).", "Our DFT code, r²SCAN+SOC single point with band energies (46 atoms, 12 k-points, with a search for the band edges over many further k-points): 2.7 min on 16 vCPUs (Intel Xeon).", "Our DFT code, PBE-based global hybrid+SOC single point with band energies (46 atoms, 8 k-points, bands at 1 k-point): 1.8 h on 8 vCPUs (AMD EPYC)."]}}